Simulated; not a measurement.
{"formula": "La3Ir2Sn7", "space_group": "Cmmm", "property": "Mössbauer parameters", "of": {"nucleus": "193Ir"}, "method": {"name": "r²SCAN", "program": "dft", "known_error": "These runs use's own PAW data, which differ from the ground state's."}, "notes": ["Spin–orbit coupling is left out, which can move the gradients at and beside Ir and Sn. In our tests it moved some heavy elements' by next to nothing, and Bi's in Bi₂Se₃ by over half."], "values": {"sites": {"Ir": {"isomer_shift_mm_per_s": -0.5, "quadrupole_splitting_mm_per_s": -0.6, "Vzz_1e21_V_per_m2": -3.88, "asymmetry": 0.18, "Vzz_axis": "along b (towards a neighbouring Sn)"}}}, "structure": {"cell": {"a": 4.703, "b": 28.216, "c": 4.663}, "sites": [["La", "2a", 0, 0, 0], ["La", "4j", 0, 0.3182, 0.5], ["Ir", "4i", 0, 0.1293, 0], ["Sn", "2c", 0.5, 0, 0.5], ["Sn", "4i", 0, 0.2205, 0], ["Sn", "4i", 0, 0.413, 0], ["Sn", "4j", 0, 0.0862, 0.5]], "relaxed_in": "r²SCAN", "starting_structure": "a guess, made by putting other elements into another crystal's structure, and relaxing or resizing it with learned potentials"}, "ground_state": {"method": "r²SCAN", "program": "dft", "energy_above_hull_meV_per_atom": 21, "magnetic_order": "none"}, "notes_on_the_results": {"notes": ["The parameters are for atoms at rest. Velocities are for the γ ray of 73 keV. The splitting has the sign of eQVzz, for the ground level's tabulated quadrupole moment Q of +751 mb (Stone, IAEA, INDC(NDS)-0833, 2021).", "At Ir, a coarser mesh of k-points changes the quadrupole splitting by 0.06 mm/s.", "By Löwdin's projections in the DFT code, Ir's d orbitals hold 8.21 electrons, and dxy + dx²−y² − (dxz + dyz)/2 − dz² is −0.07, with z along the axis of Vzz. These counts move charge from anions to cations, so they compare only between sites with like neighbours, and to about 0.03 electron. A positive imbalance makes Vzz more positive, but uneven p orbitals, which aren't counted, often outweigh it.", "The isomer shift is against Ir metal, from the density at the nucleus by a straight line that is fitted to the measured shifts of 7 sites. So few sites make the known error itself unsure, and five of them are complex ions, which we calculated in salts of our own choice."]}, "run_times": {"this_property": ["r²SCAN single point with electric field gradients (12 atoms, 630 k-points): 3.5 min on 4 vCPUs (Intel Xeon).", "r²SCAN single point with electric field gradients on a coarser k-mesh as a check (12 atoms, 288 k-points): 37 s on 4 vCPUs (Intel Xeon).", "r²SCAN single point (12 atoms, 288 k-points): 23 s on 16 vCPUs (AMD EPYC).", "Together these used 23 vCPU-minutes."]}}